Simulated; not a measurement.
{"formula": "Ru2Sn3", "space_group": "Pcca", "property": "Mössbauer parameters", "of": {"nucleus": "119Sn"}, "method": {"name": "r²SCAN", "program": "dft", "known_error": "In our tests its isomer shifts missed 27 measured ones by 0.12 mm/s on average, and its splittings were typically a quarter off, and too large for tin(II)."}, "notes": ["The parameters are for atoms at rest. Velocities are for the γ ray of 23.87 keV. The splitting has the sign of eQVzz, for the excited level's tabulated quadrupole moment Q of −132 mb (Stone, IAEA, INDC(NDS)-0833, 2021). A site's number counts its element's sites in the structure's order.", "The isomer shift is against CaSnO₃ or SnO₂, from the density at the nucleus by a straight line that is fitted to the measured shifts of 27 sites. How well it ranks similar crystals hasn't been tested.", "Spin–orbit coupling is left out, which can move the gradients at and beside Sn. In our tests it moved some heavy elements' by next to nothing, and Bi's in Bi₂Se₃ by over half.", "Where the asymmetry is near 1, the signs and Vzz's axis say little."], "caution": "The crystal's structure or ground state is in some doubt; see the notes after the results.", "values": {"sites": {"Sn1": {"isomer_shift_mm_per_s": 2.0, "quadrupole_splitting_mm_per_s": -2.94, "Vzz_1e21_V_per_m2": 32.7, "asymmetry": 0.73, "Vzz_axis": "at 82° to its shortest bond (to Ru)"}, "Sn2": {"isomer_shift_mm_per_s": 1.87, "quadrupole_splitting_mm_per_s": 2.22, "Vzz_1e21_V_per_m2": -24.1, "asymmetry": 0.83, "Vzz_axis": "towards a neighbouring Ru"}}, "mean_isomer_shift_mm_per_s": 1.92}, "structure": {"cell": {"a": 6.187, "b": 6.203, "c": 9.974}, "sites": [["Ru", "4d", 0.25, 0, 0.0631], ["Ru", "4e", 0.25, 0.5, 0.1888], ["Sn", "4c", 0, 0.1552, 0.25], ["Sn", "8f", 0.0838, 0.3023, 0.9175]], "relaxed_in": "r²SCAN", "starting_structure": "a guess, made by putting other elements into another crystal's structure, and relaxing or resizing it with learned potentials"}, "ground_state": {"method": "r²SCAN", "program": "dft", "energy_above_hull_meV_per_atom": 0, "magnetic_order": "none"}, "notes_on_the_results": {"notes": ["By Löwdin's projections, Sn1's valence shell holds 1.40 s and 2.46 p electrons, of which the p orbital along the axis of Vzz holds 0.65 electrons, and the two across it 0.91 each on average; Sn2's valence shell holds 1.37 s and 2.53 p electrons, of which the p orbital along the axis of Vzz holds 0.97 electrons, and the two across it 0.78 each on average. These counts move charge from anions to cations, so they compare only between sites with like neighbours, and to about 0.03 electron. In our tests such counts followed large changes of a gradient, but not always those of about 10%. In a few test crystals an s electron was worth about +3.6 mm/s of shift, and a p electron −0.4.", "The remaining notes are on the crystal's structure and ground state.", "The ground state's bands, in r²SCAN, touch or overlap only slightly, and that functional can close a real gap.", "Spin–orbit coupling takes the ground state's density of states at the Fermi level from 0.04 to 0.00 per eV per atom."]}, "run_times": {"this_property": ["r²SCAN single point with electric field gradients, 2 runs (20 atoms): 21 s (240 k-points) and 38 s (480 k-points) on 16 vCPUs (Intel Xeon).", "r²SCAN single point (20 atoms, 240 k-points): 46 s on 16 vCPUs (Intel Xeon).", "Together these used 28 vCPU-minutes."]}}